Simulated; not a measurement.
{"formula": "Ba3CrO6", "space_group": "Cmc2_1", "property": "infrared spectrum", "method": {"name": "r²SCAN, from the harmonic vibrations at Γ and the Born charges", "program": "dft", "known_error": "In our tests of r²SCAN on 200 measured infrared and Raman lines of 41 crystals, half of the frequencies were within 1.6% and nine in ten within 7%, soft ones worst, but no intensity was compared with a measurement."}, "notes": ["By symmetry, the optical modes are 13A2, seen in Raman spectra alone; and 16A1 + 12B1 + 16B2, seen in both Raman and infrared spectra.", "Only a few kinds of bond are examined in naming a mode's motion, so it may also stretch others.", "The lines are at their harmonic, transverse frequencies. Stability away from Γ wasn't calculated. Intensities are areas, averaged over directions and for a mole of the formula as it's written. A relative one has the largest as 100, and is null where symmetry forbids the line. Brackets give the direction of the field that is absorbed. Only the main shares of the kinetic energy are given."], "structure": {"cell": {"a": 10.083, "b": 12.743, "c": 6.285}, "sites": [["Ba", "4a", 0, 0.0964, 0], ["Ba", "8b", 0.206, 0.4017, 0.0157], ["Cr", "4a", 0, 0.3142, 0.5646], ["O", "4a", 0, 0.3038, 0.3037], ["O", "4a", 0, 0.4385, 0.6426], ["O", "8b", 0.1315, 0.2579, 0.6694], ["O", "8b", 0.1624, 0.0046, 0.2599]], "relaxed_in": "r²SCAN", "starting_structure": "a calculated one from the Alexandria database"}, "values": {"infrared_active_lines": 44, "strongest_line_cm-1": 302, "its_intensity_km_per_mol": 1232, "total_intensity_km_per_mol": 5783, "highest_polar_longitudinal_frequency_cm-1": 931, "lines": [{"frequency_cm-1": 35, "symmetry": "A2", "relative_intensity": null, "raman_active": true, "kinetic_energy": "Ba 74%, O 18%"}, {"frequency_cm-1": 50, "symmetry": "B1 (∥ a)", "relative_intensity": 0, "raman_active": true, "kinetic_energy": "Ba 69%, O 27%"}, {"frequency_cm-1": 57, "symmetry": "A1 (∥ c)", "relative_intensity": 3, "raman_active": true, "kinetic_energy": "Ba 47%, O 37%, Cr 16%"}, {"frequency_cm-1": 64, "symmetry": "B2 (∥ b)", "relative_intensity": 1, "raman_active": true, "kinetic_energy": "Ba 84%"}, {"frequency_cm-1": 65, "symmetry": "B1 (∥ a)", "relative_intensity": 0, "raman_active": true, "kinetic_energy": "Ba 90%"}, {"frequency_cm-1": 67, "symmetry": "A2", "relative_intensity": null, "raman_active": true, "kinetic_energy": "Ba 50%, O 49%"}, {"frequency_cm-1": 74, "symmetry": "A1 (∥ c)", "relative_intensity": 0, "raman_active": true, "kinetic_energy": "Ba 70%, O 17%"}, {"frequency_cm-1": 82, "symmetry": "B2 (∥ b)", "relative_intensity": 4, "raman_active": true, "kinetic_energy": "O 45%, Cr 31%, Ba 24%", "motion": "shifts CrO₄ groups"}, {"frequency_cm-1": 86, "symmetry": "A1 (∥ c)", "relative_intensity": 3, "raman_active": true, "kinetic_energy": "Ba 56%, O 36%"}, {"frequency_cm-1": 91, "symmetry": "B2 (∥ b)", "relative_intensity": 2, "raman_active": true, "kinetic_energy": "O 67%, Cr 29%", "motion": "shifts CrO₄ groups"}, {"frequency_cm-1": 92, "symmetry": "A2", "relative_intensity": null, "raman_active": true, "kinetic_energy": "O 53%, Ba 46%"}, {"frequency_cm-1": 92, "symmetry": "B1 (∥ a)", "relative_intensity": 8, "raman_active": true, "kinetic_energy": "O 43%, Ba 34%, Cr 23%"}, {"frequency_cm-1": 92, "symmetry": "A1 (∥ c)", "relative_intensity": 2, "raman_active": true, "kinetic_energy": "O 46%, Ba 32%, Cr 22%"}, {"frequency_cm-1": 96, "symmetry": "B2 (∥ b)", "relative_intensity": 0, "raman_active": true, "kinetic_energy": "Ba 96%"}, {"frequency_cm-1": 97, "symmetry": "A1 (∥ c)", "relative_intensity": 0, "raman_active": true, "kinetic_energy": "Ba 96%"}, {"frequency_cm-1": 99, "symmetry": "A2", "relative_intensity": null, "raman_active": true, "kinetic_energy": "O 43%, Cr 31%, Ba 25%", "motion": "shifts CrO₄ groups"}, {"frequency_cm-1": 104, "symmetry": "B1 (∥ a)", "relative_intensity": 2, "raman_active": true, "kinetic_energy": "O 79%, Ba 16%", "motion": "turns CrO₄ groups"}, {"frequency_cm-1": 107, "symmetry": "A2", "relative_intensity": null, "raman_active": true, "kinetic_energy": "Ba 83%, O 16%"}, {"frequency_cm-1": 115, "symmetry": "A2", "relative_intensity": null, "raman_active": true, "kinetic_energy": "Ba 98%"}, {"frequency_cm-1": 135, "symmetry": "B2 (∥ b)", "relative_intensity": 0, "raman_active": true, "kinetic_energy": "Ba 96%"}, {"frequency_cm-1": 139, "symmetry": "B2 (∥ b)", "relative_intensity": 1, "raman_active": true, "kinetic_energy": "Ba 84%"}, {"frequency_cm-1": 148, "symmetry": "A1 (∥ c)", "relative_intensity": 3, "raman_active": true, "kinetic_energy": "O 70%, Cr 18%"}, {"frequency_cm-1": 154, "symmetry": "A1 (∥ c)", "relative_intensity": 0, "raman_active": true, "kinetic_energy": "Ba 95%"}, {"frequency_cm-1": 156, "symmetry": "B1 (∥ a)", "relative_intensity": 0, "raman_active": true, "kinetic_energy": "O 81%, Ba 16%", "motion": "turns CrO₄ groups"}, {"frequency_cm-1": 158, "symmetry": "A2", "relative_intensity": null, "raman_active": true, "kinetic_energy": "O 88%", "motion": "turns CrO₄ groups"}, {"frequency_cm-1": 159, "symmetry": "B2 (∥ b)", "relative_intensity": 3, "raman_active": true, "kinetic_energy": "O 62%, Ba 25%"}, {"frequency_cm-1": 167, "symmetry": "B1 (∥ a)", "relative_intensity": 0, "raman_active": true, "kinetic_energy": "Ba 88%"}, {"frequency_cm-1": 203, "symmetry": "A1 (∥ c)", "relative_intensity": 15, "raman_active": true, "kinetic_energy": "O 91%"}, {"frequency_cm-1": 224, "symmetry": "B1 (∥ a)", "relative_intensity": 0, "raman_active": true, "kinetic_energy": "O 99%"}, {"frequency_cm-1": 260, "symmetry": "A2", "relative_intensity": null, "raman_active": true, "kinetic_energy": "O 94%"}, {"frequency_cm-1": 269, "symmetry": "A2", "relative_intensity": null, "raman_active": true, "kinetic_energy": "O 94%"}, {"frequency_cm-1": 292, "symmetry": "B1 (∥ a)", "relative_intensity": 3, "raman_active": true, "kinetic_energy": "O 95%"}, {"frequency_cm-1": 302, "symmetry": "B2 (∥ b)", "relative_intensity": 0, "raman_active": true, "kinetic_energy": "O 96%"}, {"frequency_cm-1": 302, "symmetry": "A1 (∥ c)", "relative_intensity": 100, "raman_active": true, "kinetic_energy": "O 95%"}, {"frequency_cm-1": 326, "symmetry": "B1 (∥ a)", "relative_intensity": 65, "raman_active": true, "kinetic_energy": "O 91%"}, {"frequency_cm-1": 342, "symmetry": "B2 (∥ b)", "relative_intensity": 11, "raman_active": true, "kinetic_energy": "O 97%", "motion": "bends CrO₄ groups"}, {"frequency_cm-1": 342, "symmetry": "A1 (∥ c)", "relative_intensity": 0, "raman_active": true, "kinetic_energy": "O 99%", "motion": "bends CrO₄ groups"}, {"frequency_cm-1": 356, "symmetry": "B2 (∥ b)", "relative_intensity": 24, "raman_active": true, "kinetic_energy": "O 90%"}, {"frequency_cm-1": 359, "symmetry": "A2", "relative_intensity": null, "raman_active": true, "kinetic_energy": "O 98%", "motion": "bends CrO₄ groups"}, {"frequency_cm-1": 365, "symmetry": "B1 (∥ a)", "relative_intensity": 2, "raman_active": true, "kinetic_energy": "O 95%", "motion": "bends CrO₄ groups"}, {"frequency_cm-1": 384, "symmetry": "A1 (∥ c)", "relative_intensity": 0, "raman_active": true, "kinetic_energy": "O 80%, Cr 19%", "motion": "bends CrO₄ groups"}, {"frequency_cm-1": 393, "symmetry": "A2", "relative_intensity": null, "raman_active": true, "kinetic_energy": "O 82%, Cr 17%", "motion": "bends CrO₄ groups"}, {"frequency_cm-1": 397, "symmetry": "B2 (∥ b)", "relative_intensity": 5, "raman_active": true, "kinetic_energy": "O 82%, Cr 17%", "motion": "bends CrO₄ groups"}, {"frequency_cm-1": 406, "symmetry": "B2 (∥ b)", "relative_intensity": 0, "raman_active": true, "kinetic_energy": "O 88%", "motion": "bends CrO₄ groups"}, {"frequency_cm-1": 406, "symmetry": "A1 (∥ c)", "relative_intensity": 0, "raman_active": true, "kinetic_energy": "O 81%, Cr 19%", "motion": "bends CrO₄ groups"}, {"frequency_cm-1": 411, "symmetry": "B1 (∥ a)", "relative_intensity": 5, "raman_active": true, "kinetic_energy": "O 85%", "motion": "bends CrO₄ groups"}, {"frequency_cm-1": 427, "symmetry": "A1 (∥ c)", "relative_intensity": 0, "raman_active": true, "kinetic_energy": "O 94%"}, {"frequency_cm-1": 438, "symmetry": "A2", "relative_intensity": null, "raman_active": true, "kinetic_energy": "O 96%"}, {"frequency_cm-1": 473, "symmetry": "B2 (∥ b)", "relative_intensity": 6, "raman_active": true, "kinetic_energy": "O 94%"}, {"frequency_cm-1": 864, "symmetry": "B2 (∥ b)", "relative_intensity": 28, "raman_active": true, "kinetic_energy": "O 83%, Cr 17%", "motion": "stretches Cr–O"}, {"frequency_cm-1": 873, "symmetry": "A1 (∥ c)", "relative_intensity": 0, "raman_active": true, "kinetic_energy": "O 94%", "motion": "stretches Cr–O"}, {"frequency_cm-1": 886, "symmetry": "B2 (∥ b)", "relative_intensity": 36, "raman_active": true, "kinetic_energy": "O 82%, Cr 18%", "motion": "stretches Cr–O"}, {"frequency_cm-1": 894, "symmetry": "B1 (∥ a)", "relative_intensity": 61, "raman_active": true, "kinetic_energy": "O 66%, Cr 34%", "motion": "stretches Cr–O antisymmetrically"}, {"frequency_cm-1": 895, "symmetry": "A1 (∥ c)", "relative_intensity": 16, "raman_active": true, "kinetic_energy": "O 69%, Cr 31%", "motion": "stretches Cr–O antisymmetrically"}, {"frequency_cm-1": 903, "symmetry": "A1 (∥ c)", "relative_intensity": 54, "raman_active": true, "kinetic_energy": "O 65%, Cr 35%", "motion": "stretches Cr–O antisymmetrically"}, {"frequency_cm-1": 914, "symmetry": "B2 (∥ b)", "relative_intensity": 0, "raman_active": true, "kinetic_energy": "O 65%, Cr 35%", "motion": "stretches Cr–O antisymmetrically"}, {"frequency_cm-1": 917, "symmetry": "A2", "relative_intensity": null, "raman_active": true, "kinetic_energy": "O 67%, Cr 33%", "motion": "stretches Cr–O antisymmetrically"}]}, "ground_state": {"method": "r²SCAN", "program": "dft", "energy_above_hull_meV_per_atom": 18, "magnetic_order": "none"}, "notes_on_the_results": {"notes": ["The Born charges, as means over directions and each element's atoms, are 2.67 for Ba, 2.84 for Cr and −1.81 for O. A line's dipole needn't follow from the mean Born charges, since their principal values run from 1.99 to 3.16 for Ba and from −3.30 to −0.57 for O.", "The remaining notes are on the crystal's structure and ground state.", "At its size, the gap in r²SCAN is typically 20 to 40% too narrow, by our tests, and can be under half the real one."]}, "run_times": {"this_property": ["r²SCAN DFPT Γ-point phonons, permittivity and Born charges with their ground state (20 atoms, 54 k-points, further k-points of its own for the field's response): 1.8 min on 16 vCPUs (AMD EPYC)."]}}